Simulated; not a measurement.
{"formula": "CaRhZn4", "space_group": "F-43m", "property": "orbital make-up of the electronic states", "method": {"name": "r²SCAN, with Löwdin's projections of the states", "program": "our DFT code", "known_error": "In our tests on 61 crystals, our DFT code and VASP agreed within 0.05 eV on a centre and 1 point on a share nine times in ten, but another choice of orbitals often changes a share by 10 to 60% of itself, and typically moves a centre by 0.1 eV, or by 0.3 for an early metal's d and 0.7 for a metal's p."}, "notes": ["Our DFT code projects the states on free atoms' orbitals, made orthogonal by Löwdin's method, and our own script averages over energy, so counts and shares are approximate.", "A shell's centre is the mean energy of the middle 80% of its filled states, over all its element's atoms, and its marks are the means around their 10% and 90% points. Its count includes its share of the bonds, so a formally empty shell has one too.", "In our tests against measurement (in arXiv:1505.05245 and arXiv:2007.11150), r²SCAN put the d states of Zn and Cd 1.6 to 3.2 eV too high.", "Energies are from the Fermi level, and states are counted down to −12 eV, or −17 for Zn 3d. A shell may have gaps between its marks, so its centre is a mean and needn't be a level. Weight in a distant band can pull a mark far out, and the centre too.", "Densities of states are of both spins, and are converged to about 5%, except beside narrow peaks and in dips. Those at the Fermi level are averaged over about 0.1 eV, so beside a steep edge they take in its tail.", "The empty d shell of Ca is projected on for the shares, and not for the counts.", "The d shell of Ca is wide enough to take in part of the neighbours' states, so its weight at the Fermi level can be too high."], "caution": "Some of these results are doubtful; see the notes after them.", "values": {"filled_shells": {"Rh 4d": {"electrons_per_atom": 8.8, "centre_eV": -1.46, "lower_mark_eV": -2.8, "upper_mark_eV": -0.6}, "Zn 3d": {"electrons_per_atom": 10.0, "centre_eV": -7.35, "lower_mark_eV": -8.0, "upper_mark_eV": -6.8}}, "states_at_the_fermi_level_per_eV_per_atom": 0.61, "mean_states_per_eV_per_atom_in_ranges_from_the_fermi_level": {"−1.5 to 0 eV": 0.82, "−0.3 to 0 eV": 0.66, "0 to 0.3 eV": 0.43, "0 to 1.5 eV": 0.12}, "shares_at_the_fermi_level_percent": {"Ca 3d": 26, "Rh 4d": 20, "Zn 3d": 1, "the rest": 53}, "states_at_the_fermi_level_per_eV_per_atom_of_its_element": {"Ca 3d": 0.97, "Rh 4d": 0.73, "Zn 3d": 0.011}}, "structure": {"cell": {"a": 7.199}, "sites": [["Ca", "4a", 0, 0, 0], ["Rh", "4c", 0.25, 0.25, 0.25], ["Zn", "16e", 0.6236, 0.6236, 0.6236]], "relaxed_in": "r²SCAN", "starting_structure": "a calculated one from the Alexandria database"}, "ground_state": {"method": "r²SCAN", "program": "our DFT code", "energy_above_hull_meV_per_atom": 80, "magnetic_order": "none"}, "notes_on_the_results": {"notes": ["Within 1.5 eV of the Fermi level the density of states, per eV and atom and averaged over about 0.1 eV, is highest (1.76) at the lower end of that range. Unaveraged, it is under 0.002, as in a gap or a very light band, from about +0.98 to +1.23 eV.", "The rest of the states lies in shells that aren't named, such as most elements' outer s, or in no orbital, as between the atoms. At the Fermi level it is so large that the named shells are a poor description. Most metals' empty p shells aren't projected on, so their neighbours' counts and shares take in part of that weight."]}, "run_times": {"this_property": ["Our DFT code, r²SCAN single point with density of states, 2 runs (6 atoms, 9×9×9 k-mesh, 16×16×16 k-mesh for the density of states): 30 s each on 4 vCPUs (Intel Xeon).", "Of these, the runs added for the analysis of the shells (methods run: r²SCAN) used 2.0 vCPU-minutes.", "Of these, the runs added for the analysis of the Fermi level (methods run: r²SCAN) used 2.0 vCPU-minutes.", "A calculation may also rest on runs that weren't added for it."]}}